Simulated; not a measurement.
{"material": "amorphous Sn₅₀In₂₉Mg₂₁ oxide", "family": "amorphous oxide semiconductors", "design": {"base": "Sn", "second": "Mg", "second_percent": 21, "third": "In", "third_percent": 29, "fourth": null, "fourth_percent": 0}, "nominal_atomic_percent": {"In": 10.96, "Mg": 7.94, "O": 62.19, "Sn": 18.9}, "method": "One cell of this glass, which learned potentials quenched from the melt and DFT then relaxed. One cell's values scatter about the glass's. Springs kept the hot anions from pairing. So fast a quench leaves more disorder than a real glass has, and the composition may really crystallise or unmix. VASP then calculated the cells in r²SCAN+rVV10 at one k-point, without spin. A cell counts as relaxed if no force is over 0.15 eV/Å. A learned potential proposes how the ions follow a strain or a field, and directions in which it slides are pinned. That can leave one cell's modulus a fifth too high. The moduli are Voigt's averages, an upper bound. Neighbours are counted within 1.32 times the cation's usual distance to its three nearest anions, and their means are over the cations. The mean bond length averages each kind of bond's median. The formation energy is from the elements' crystals and molecules, whose runs had their own cutoff and k-meshes, with no correction. The electrons' responses are plain r²SCAN's. The spectrum is of independent electrons on a finer mesh, with the empty bands raised by HSE06's shift. Tauc's line is fitted where α is 30,000 to 200,000 per cm, and no gap is given where it ends well below the cells' lowest transitions. The index is at 633 nm, from ε∞ in a finite field, with that spectrum's dispersion.", "check_against_measurements": {"summary": "Against measurements on dense films and bulk glasses of oxides and oxynitrides, this method's mean error, and its root-mean-square error in a change, were: density 1% low and 5% (45 cases); Young's modulus 18% low and 21% (29 cases); index 1% high and 3% (34 cases); dielectric constant κ 3% low and 37% (76 cases); Tauc gap 13% low and 23% (31 cases, and 1 with no value). Over amorphous materials of all sorts, they were 1% high and 2% for 50 bond lengths, and 1% high and 13% for 53 coordination numbers. No formation energy or thermal conductivity was compared.", "properties": {"density": {"bar": "met", "least_change_taken_as_resolved": "12%"}, "Young's modulus": {"bar": "missed, with an error in a change of 21% (23% among films), against a bar of 11% and 64% for predicting no change", "least_change_taken_as_resolved": "26%"}, "refractive index": {"bar": "missed, with an error in a change of 4.1% among films, against a bar of 3.5% and 19% for predicting no change", "least_change_taken_as_resolved": "7%"}, "dielectric constant κ": {"bar": "missed, with an error in a change of 37% (45% among films), against a bar of 15% and 90% for predicting no change", "least_change_taken_as_resolved": "57%"}, "mean bond length": {"bar": "missed, with an error in a change of 2.7% among films, against a bar of 2% and 22% for predicting no change", "least_change_taken_as_resolved": "4%"}, "mean coordination number": {"bar": "missed, with an error in a change of 13% (15% among films), against a bar of 10% and 69% for predicting no change", "least_change_taken_as_resolved": "17%"}}}, "atoms_in_the_cell": {"In": 12, "Mg": 8, "O": 64, "Sn": 19}, "density_g_per_cm3": 6.201, "youngs_modulus_gpa": 134.792, "mean_coordination": 5.667, "mean_bond_length_angstrom": 2.084, "formation_energy_ev_per_atom": -1.956, "bulk_modulus_gpa": 119.293, "shear_modulus_gpa": 51.381, "failures": [], "structure_from_the_learned_potential": {"cubic_cell_side_angstrom": 10.923, "positions_angstrom": {"In": [[7.922, 4.682, 2.699], [8.714, 6.89, 10.282], [1.45, 2.913, 8.783], [6.565, 4.464, 10.747], [4.937, 7.105, 2.304], [9.872, 9.848, 0.392], [10.322, 4.342, 5.381], [4.343, 3.333, 7.805], [6.366, 9.996, 10.804], [4.825, 0.262, 7.023], [6.323, 7.681, 8.018], [2.184, 2.242, 4.954]], "Mg": [[10.197, 4.413, 0.559], [7.996, 1.385, 2.089], [10.475, 10.578, 3.605], [10.473, 7.268, 3.953], [7.548, 6.756, 4.711], [8.475, 9.916, 8.623], [0.46, 10.551, 8.791], [0.392, 5.502, 8.959]], "O": [[5.544, 7.506, 4.432], [4.34, 1.395, 8.774], [10.825, 6.19, 10.732], [0.874, 0.472, 2.348], [2.679, 7.391, 10.338], [4.834, 4.073, 9.668], [1.216, 1.212, 7.76], [6.143, 9.498, 6.927], [3.644, 4.941, 6.512], [2.868, 7.337, 5.468], [1.392, 7.222, 8.004], [1.399, 0.279, 5.088], [4.379, 7.025, 8.437], [6.717, 10.072, 3.872], [10.784, 0.619, 10.434], [2.972, 7.904, 2.064], [8.135, 0.125, 10.213], [4.658, 9.808, 9.648], [7.348, 8.552, 9.599], [9.345, 2.288, 0.892], [0.637, 6.293, 2.629], [5.86, 9.002, 1.715], [8.836, 8.157, 1.001], [0.472, 9.596, 6.85], [10.635, 3.396, 9.796], [8.124, 2.697, 3.628], [6.281, 0.66, 1.323], [2.079, 10.014, 9.608], [7.116, 6.707, 2.687], [1.513, 4.579, 4.735], [6.74, 6.215, 6.492], [0.462, 3.602, 1.925], [8.967, 10.481, 2.254], [3.796, 2.018, 6.217], [2.935, 2.896, 3.043], [6.072, 4.378, 4.481], [7.811, 3.294, 9.313], [0.742, 8.977, 1.054], [5.249, 6.122, 0.481], [2.206, 2.006, 10.672], [3.32, 9.664, 7.026], [2.499, 5.282, 0.911], [3.576, 10.863, 1.316], [10.912, 6.786, 5.805], [8.578, 8.765, 7.006], [9.486, 6.212, 8.286], [3.955, 5.346, 3.37], [9.33, 0.099, 5.126], [6.795, 0.889, 6.203], [0.83, 8.982, 3.852], [8.641, 3.614, 6.371], [10.143, 8.972, 9.252], [9.137, 5.563, 4.164], [3.514, 10.089, 3.852], [0.088, 2.399, 5.199], [7.047, 5.912, 9.199], [5.402, 1.694, 3.85], [2.34, 4.75, 9.023], [9.492, 0.699, 8.019], [8.702, 8.362, 4.314], [6.21, 3.515, 7.014], [6.27, 3.622, 1.717], [0.609, 4.467, 7.213], [8.409, 5.115, 0.68]], "Sn": [[0.558, 1.858, 0.988], [7.047, 2.663, 5.327], [2.149, 9.731, 2.323], [3.414, 0.418, 10.254], [10.731, 0.792, 6.363], [2.13, 9.314, 5.436], [3.738, 5.677, 10.168], [1.941, 4.739, 2.771], [5.143, 10.842, 2.808], [4.803, 5.982, 5.327], [1.373, 7.074, 0.913], [4.869, 3.458, 3.078], [7.737, 8.73, 2.577], [1.807, 5.899, 6.394], [7.675, 9.981, 5.626], [10.372, 7.91, 7.437], [3.064, 8.515, 8.724], [9.148, 1.872, 9.762], [7.71, 4.71, 7.752]]}}, "structure_relaxed_by_dft": {"cubic_cell_side_angstrom": 10.912, "positions_angstrom": {"In": [[7.906, 4.68, 2.7], [8.71, 6.892, 10.264], [1.445, 2.904, 8.772], [6.56, 4.464, 10.733], [4.933, 7.101, 2.297], [9.862, 9.842, 0.392], [10.314, 4.337, 5.367], [4.343, 3.329, 7.802], [6.355, 9.992, 10.794], [4.827, 0.263, 7.012], [6.307, 7.673, 8.01], [2.184, 2.234, 4.939]], "Mg": [[10.184, 4.409, 0.562], [7.992, 1.384, 2.089], [10.461, 10.565, 3.6], [10.464, 7.26, 3.95], [7.544, 6.752, 4.711], [8.456, 9.911, 8.614], [0.454, 10.542, 8.78], [0.384, 5.484, 8.946]], "O": [[5.54, 7.512, 4.437], [4.356, 1.391, 8.772], [10.811, 6.182, 10.715], [0.875, 0.473, 2.355], [2.674, 7.382, 10.326], [4.827, 4.055, 9.668], [1.22, 1.206, 7.751], [6.129, 9.484, 6.911], [3.642, 4.924, 6.501], [2.871, 7.329, 5.473], [1.389, 7.21, 7.998], [1.401, 0.277, 5.081], [4.367, 7.006, 8.415], [6.717, 10.073, 3.86], [10.775, 0.624, 10.423], [2.971, 7.898, 2.062], [8.12, 0.132, 10.203], [4.648, 9.78, 9.638], [7.334, 8.55, 9.589], [9.338, 2.294, 0.897], [0.633, 6.288, 2.621], [5.85, 8.995, 1.711], [8.831, 8.144, 0.999], [0.476, 9.585, 6.848], [10.62, 3.399, 9.785], [8.12, 2.696, 3.626], [6.27, 0.668, 1.323], [2.073, 10.009, 9.601], [7.105, 6.701, 2.692], [1.519, 4.578, 4.731], [6.741, 6.207, 6.483], [0.47, 3.601, 1.923], [8.958, 10.471, 2.249], [3.788, 2.011, 6.217], [2.93, 2.885, 3.029], [6.062, 4.373, 4.474], [7.806, 3.296, 9.302], [0.741, 8.974, 1.053], [5.243, 6.12, 0.476], [2.204, 2.003, 10.665], [3.32, 9.654, 7.023], [2.499, 5.272, 0.906], [3.566, 10.861, 1.319], [10.907, 6.776, 5.796], [8.565, 8.755, 7.001], [9.472, 6.198, 8.269], [3.947, 5.343, 3.366], [9.323, 0.094, 5.123], [6.798, 0.888, 6.2], [0.83, 8.968, 3.852], [8.643, 3.601, 6.371], [10.125, 8.958, 9.246], [9.128, 5.56, 4.162], [3.517, 10.074, 3.859], [0.084, 2.395, 5.185], [7.035, 5.91, 9.188], [5.384, 1.692, 3.854], [2.341, 4.741, 8.997], [9.486, 0.697, 8.013], [8.697, 8.357, 4.311], [6.207, 3.518, 7.01], [6.254, 3.619, 1.707], [0.605, 4.452, 7.204], [8.399, 5.116, 0.681]], "Sn": [[0.56, 1.855, 0.991], [7.044, 2.664, 5.328], [2.147, 9.721, 2.326], [3.415, 0.418, 10.245], [10.722, 0.793, 6.356], [2.132, 9.304, 5.434], [3.733, 5.666, 10.154], [1.943, 4.738, 2.767], [5.136, 10.833, 2.811], [4.792, 5.984, 5.321], [1.368, 7.071, 0.906], [4.862, 3.455, 3.071], [7.728, 8.714, 2.57], [1.812, 5.886, 6.398], [7.669, 9.968, 5.614], [10.361, 7.901, 7.423], [3.058, 8.505, 8.715], [9.134, 1.872, 9.755], [7.709, 4.708, 7.743]]}}, "run_times": ["melt and quench on the learned potential PET-MAD-S 1.6 (with VASP's single points, to correct its pressure), 6 runs (98 to 103 atoms): 2,789 to 5,829 s each on 16 vCPUs (AMD EPYC, Intel Xeon).", "r²SCAN+rVV10 relaxation in VASP, 6 runs (98 to 103 atoms): 425 to 1,096 s each on 16 vCPUs (AMD EPYC, Intel Xeon).", "r²SCAN response to a field in VASP, 4 runs (98 to 103 atoms): 1,641 to 2,820 s each on 16 vCPUs (AMD EPYC, Intel Xeon).", "r²SCAN+rVV10 force constants in VASP, 4 runs (98 to 103 atoms): 785 to 1,342 s each on 16 vCPUs (AMD EPYC).", "r²SCAN+rVV10 elastic constants in VASP, 6 runs (98 to 103 atoms): 1,205 to 1,929 s each on 16 vCPUs (AMD EPYC, Intel Xeon).", "HSE06 levels in VASP, 4 runs (98 to 103 atoms): 231 to 356 s each on 16 vCPUs (AMD EPYC, Intel Xeon).", "r²SCAN optical spectrum in VASP, 4 runs (98 to 103 atoms): 1,384 to 1,975 s each on 16 vCPUs (AMD EPYC)."]}